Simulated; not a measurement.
{"formula": "GaSb", "space_group": "F-43m", "property": "the elastic constants, and the bulk, shear and Young's moduli", "method": {"name": "small strains, starting from the crystal as relaxed in RPBE", "program": "our DFT code", "run_in": "RPBE", "as_run": ["Our DFT code strained the relaxed crystal, in RPBE."], "in_general": "The cell is strained slightly along each independent direction, its atoms are relaxed, and the elastic constants are read from the stresses, in the ground state's own method and magnetic order. The moduli are Hill's means for a dense polycrystal at 0 K. They say how a perfect crystal gives at first, and nothing of when it yields or breaks. Our DFT code, VASP or ABINIT gives the forces and stresses, and our own scripts fit the constants to them. Outside our DFT code they also relax the atoms, and they correct VASP's stress for its cutoff."}, "notes": ["Our DFT code strained the relaxed crystal, in RPBE."], "values": {"bulk_modulus_in_GPa": 40, "shear_modulus_in_GPa": 28, "Young's_modulus_in_GPa": 68}, "structure": {"cell": {"a": 6.284}, "sites": [["Ga", "4a", 0, 0, 0], ["Sb", "4c", 0.25, 0.25, 0.25]], "relaxed_in": "RPBE", "starting_structure": "a calculated one from the Materials Project"}, "notes_on_the_results": {"notes": ["Elastic constants in GPa (atoms relaxed under strains of about 2%): C₁₁ = 67.0, C₁₂ = 26.7, C₄₄ = 35.0.", "A polycrystal, by Hill's mean: bulk modulus 40.1 GPa, shear modulus 28.1 GPa, Young's modulus 68.3 GPa, Poisson's ratio 0.22."]}, "run_times": {"this_calculation": ["Our DFT code, RPBE relaxation in a fixed cell for the elastic constants, 2 runs (2 atoms, 19×19×19 k-mesh, 3 steps): 18 to 20 s each on 16 vCPUs (Intel Xeon)."]}}